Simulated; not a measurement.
{"formula": "NiFe2V3(PO4)6", "space_group": "P1", "property": "band gap and magnetic moments under pressure", "method": {"name": "r²SCAN+U (U = 2.4 eV on Ni, 2.5 eV on Fe and 1 eV on V), from cells of slightly less and more volume with the shape and atoms relaxed, at 0 K", "program": "dft", "known_error": "In our tests of r²SCAN on nine mostly stiff crystals without moments, the gap's dE/d ln V was on average 1.0 eV from the measured one and its dE/dP 7 meV per GPa, though a soft crystal's error per GPa can be many times that, and those tests say nothing of a magnet's slopes."}, "notes": ["The remaining notes are on the crystal's structure and ground state.", "In our tests on oxides, the gap in r²SCAN with a U missed measured ones by 0.5 eV on average, and was about as often too wide as too narrow.", "r²SCAN+U can choose the wrong magnetic order, or give one to a crystal that really has none.", "With a U, an order of the d orbitals can distort a crystal far more than it really does."], "caution": "The crystal's structure or ground state is in some doubt; see the notes after the results.", "values": {"gap_slope_with_pressure_meV_per_GPa": null, "gap_slope_with_log_volume_eV": null, "least_direct_gap_slope_with_log_volume_eV": null, "log_moment_slope_with_log_volume": null, "hydrostatic_bulk_modulus_GPa": null}, "structure": {"cell": {"a": 8.345, "b": 8.426, "c": 8.431, "alpha": 60.79, "beta": 61.11, "gamma": 61.13}, "sites": [["Ni", "1a", 0, 0, 0], ["Fe", "1a", 0.3618, 0.3612, 0.3599], ["Fe", "1a", 0.8625, 0.8615, 0.8606], ["V", "1a", 0.2165, 0.2134, 0.2152], ["V", "1a", 0.5043, 0.5044, 0.5031], ["V", "1a", 0.7189, 0.7163, 0.7171], ["P", "1a", 0.1085, 0.3994, 0.8153], ["P", "1a", 0.3197, 0.9007, 0.6065], ["P", "1a", 0.4026, 0.8169, 0.1059], ["P", "1a", 0.607, 0.3188, 0.9018], ["P", "1a", 0.8153, 0.1073, 0.3997], ["P", "1a", 0.9036, 0.6065, 0.32], ["O", "1a", 0.0556, 0.2432, 0.8383], ["O", "1a", 0.1024, 0.4449, 0.3052], ["O", "1a", 0.126, 0.9021, 0.764], ["O", "1a", 0.1694, 0.3608, 0.9808], ["O", "1a", 0.2465, 0.8402, 0.0513], ["O", "1a", 0.2705, 0.4355, 0.617], ["O", "1a", 0.3062, 0.097, 0.4429], ["O", "1a", 0.3622, 0.9824, 0.167], ["O", "1a", 0.3773, 0.7458, 0.5261], ["O", "1a", 0.4339, 0.6204, 0.2705], ["O", "1a", 0.4437, 0.3023, 0.0991], ["O", "1a", 0.4813, 0.8625, 0.6728], ["O", "1a", 0.5263, 0.374, 0.7465], ["O", "1a", 0.6019, 0.8062, 0.9426], ["O", "1a", 0.6165, 0.2697, 0.4316], ["O", "1a", 0.6704, 0.4814, 0.864], ["O", "1a", 0.7493, 0.5223, 0.3756], ["O", "1a", 0.7651, 0.1271, 0.906], ["O", "1a", 0.8072, 0.9422, 0.5961], ["O", "1a", 0.8417, 0.055, 0.2427], ["O", "1a", 0.8627, 0.6695, 0.4828], ["O", "1a", 0.902, 0.7666, 0.13], ["O", "1a", 0.944, 0.5972, 0.8033], ["O", "1a", 0.9821, 0.1704, 0.3601]], "relaxed_in": "r²SCAN+U (U = 2.4 eV on Ni, 2.5 eV on Fe and 1 eV on V)", "starting_structure": "a calculated one from the Materials Project"}, "ground_state": {"method": "r²SCAN+U", "program": "dft", "energy_above_hull_meV_per_atom": 37, "band_gap_eV": 0.66, "magnetic_order": "ferrimagnetic", "kind_of_order_is_decided_in_this_method": false}, "notes_on_the_results": {"notes": ["Under pressure the cell's shape doesn't follow smoothly, so the numbers that follow may be far off, and don't count as results. With 2% less and more volume (steps of 0.02 in ln V), and the shape and atoms relaxed, in the same magnetic order, the pressure changes by +2.97 and −3.03 GPa, which is a bulk modulus of 150 GPa. Each 1% of volume changes a by −0.02%, b by 0.53% and c by 0.64%, and the angles too. The r²SCAN+U gap changes by −62 meV when squeezed and by +69 meV when stretched, so dE/d ln V is 3.28 eV and dE/dP is −21.9 meV per GPa. The least direct gap changes by −59 meV when squeezed and by +77 meV when stretched. Those make no single slope. The squeezed side alone gives a dE/d ln V of 2.97 eV and the stretched side 3.87, and neither counts as a result. The integral of the spin density's size, which is 0.37 μB per atom, changes by −0.24% when squeezed and by +0.23% when stretched, so d ln m/d ln V is 0.12. The net moment doesn't change.", "The remaining notes are on the crystal's structure and ground state.", "The crystal's structure is within 0.1 Å of space group R3.", "The crystal's relaxation began in space group R3 with 36 atoms in the primitive cell, and didn't keep that symmetry.", "The magnetic order is undecided, since the lowest states are too close to rank with confidence.", "The gap depends on the order: in r²SCAN+U and on the same k-points, another state, with opposed spins and no net moment, has a gap that is 0.07 eV narrower."]}, "run_times": {"this_property": ["r²SCAN+U relaxation in a fixed cell, 11 runs (36 atoms, 5×5×5 k-mesh, spin-polarised): from 10 min (5 steps) to 27 min (11 steps) on 16 vCPUs (AMD EPYC), summing to 3.1 h.", "r²SCAN+U single point with band energies, 3 runs (36 atoms, 5×5×5 k-mesh, bands at 51 k-points, spin-polarised): 2.1 to 5.2 min each on 16 vCPUs (AMD EPYC), summing to 11 min.", "Together these used 52 vCPU-hours."]}}